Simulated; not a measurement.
{"formula": "V3Zn4", "space_group": "P6_3/m", "property": "magnetic ground state among collinear orders", "method": {"name": "r²SCAN", "program": "dft", "known_error": "On metals of V to Ni other than oxides and halides in our tests, it told rightly whether a magnet has a net moment or is an antiferromagnet in 82 of 96, made strong magnets' net moments 14% too large on average, and gave moments to 13 of 22 that have no magnetic order. Its competing phases and elements may have used any of our builds. Put on one zero, their energies agreed within 0.13 meV per atom in nine of ten, but about one magnetic run in fifty ended in another state."}, "notes": ["The moments are spins alone, and a site's is that within a sphere whose radius is about 0.4 of its atom's shortest bond.", "Plain r²SCAN's moments in the antiferromagnetic metals that we tested were about right where the measured ones are large, but 1 to 2 μB too high where those are about 2 μB or less. Plain r²SCAN also gives moments, small or large, to many metals that have no magnetic order.", "r²SCAN's large moments on V made several metals' volumes over 5% too large in our tests."], "caution": "Some of these results are doubtful; see the notes after them.", "values": {"magnetic_order": "antiferromagnetic", "kind_of_order_is_decided_in_this_method": true, "net_moment_μB_per_formula_unit": 0.0, "site_moments_μB": {"V": [1.67, -1.67, 1.45, -1.45, 1.36, -1.36]}, "list_of_orders": [{"order": "the ground state's order (spins opposed in 2/3 of the V–V pairs at 2.65 Å, all at 2.78 Å and 2/3 at 5.36 Å)", "energy_meV_per_magnetic_atom": -69}, {"order": "spins opposed in 2/3 of the V–V pairs at 2.65 Å, all at 2.78 Å and 1/3 at 5.36 Å", "energy_meV_per_magnetic_atom": -67}, {"order": "spins opposed in 2/3 of the V–V pairs at 2.65 Å, 2/3 at 2.78 Å and 2/3 at 5.36 Å", "energy_meV_per_magnetic_atom": -65}, {"order": "spins opposed in 2/3 of the V–V pairs at 2.65 Å, none at 2.78 Å and 2/3 at 5.36 Å (0.4 to 1.2 μB on V)", "energy_meV_per_magnetic_atom": -20}, {"order": "no moments", "energy_meV_per_magnetic_atom": 0}]}, "structure": {"cell": {"a": 7.161, "c": 4.406}, "sites": [["V", "6h", 0.4744, 0.1038, 0.25], ["Zn", "2c", "1/3", "2/3", 0.25], ["Zn", "6h", 0.0502, 0.81, 0.25]], "relaxed_in": "r²SCAN", "starting_structure": "a calculated one from the Open Quantum Materials Database"}, "ground_state": {"method": "r²SCAN", "program": "dft", "energy_above_hull_meV_per_atom": 108}, "notes_on_the_results": {"notes": ["By their coarse meshes of k-points, the list's energies can be several meV off.", "Another structure of this formula, one from OQMD in space group P2_1/m, lies 16 meV per atom below the crystal.", "Spins are opposed in 2/3 of the V–V pairs at 2.65 Å and in all at 2.78 Å. Only some starts reach its moments, and DFT often gives such a metal moments that the real one lacks, so this one's may not be real.", "This is the lowest state found from 20 collinear starts. The list's distances and energies, per V, are from rougher runs with fewer k-points, on one structure close to the final one. With the two compared states relaxed and with the full k-points, this state lies 44 meV per V below parallel spins. The list leaves out further states, from −3.5 up.", "By our own fit to the orders' energies, the couplings compete. So a non-collinear order, which this search leaves out, is likely to be lower.", "In its magnetic order, a distortion strains the crystal by up to 0.8% and shifts atoms by up to 0.05 Å, which is averaged out in the structure that is given."]}}